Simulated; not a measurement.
{"material": "amorphous Ca₀.₆Hf₀.₄O₁.₄ on monolayer MoTe₂", "family": "amorphous insulators on monolayer channels", "design": {"channel": "MoTe2", "host": "Ca", "guest": "Hf", "share": 0.4, "nitrogen": 0}, "what": "one cell of amorphous Ca₀.₆Hf₀.₄O₁.₄", "formula": "Ca27Hf18O63", "method": "Quenched from the melt with the learned potential PET-MAD, which also gave the vibrations, and relaxed with its cell in r²SCAN (our DFT code). The gap with vibrations is from one snapshot, so its difference from the gap at rest is noisy. A gap is at Γ. It passes over one filled level for every 20 anions, and up to as many empty ones that are spread over fewer than ten atoms. The optical permittivity is from r²SCAN in VASP.", "check_against_measurements": {"summary": "This method failed its check, against 20 barriers for holes by photoemission on MoS₂ and WS₂ of one or more layers. A change of insulator was 1.31 eV off (root mean square), where 0.5 was allowed and predicting no change gives 1.28. The values were 1.0 eV off, and the worst, one each of TiO₂ and ZnO, 2.5 eV. Three changes of channel on silica were 0.95 eV off, against 0.57. Six conduction edges by internal photoemission were from 0.4 eV too low to 1.4 eV too high. These figures are from before hydrogen was tethered to the anions in the melt. The channel's gap, which the barrier for electrons subtracts, is unchecked, as are the density, the permittivity and the bonds.", "properties": {}}, "caveats": ["By our own rule, a cell is partly crystallised if its cations' strongest Bragg peak is over half a perfect crystal's. Glassy ones have 0.15 to 0.4 of it, and some lie between.", "The hybrid's gaps of these glasses can miss those of real films by about 2 eV either way. Silica's is 9.9 eV against a measured 8.9 (Afanas'ev and Stesmans, 2000)."], "quench_ps": 14.4, "partly_crystallised": false, "density_g_cm3": 5.177, "optical_permittivity_zz": 3.261, "gap_ev": {"r2scan": 3.716, "hse06": 4.633, "dielectric_dependent_pbe0": 5.854, "dielectric_dependent_pbe0_with_vibrations": 5.896}, "cations": {"Ca": {"anions_around": 5.667, "median_bond_angstrom": 2.341}, "Hf": {"anions_around": 5.556, "median_bond_angstrom": 2.064}}, "largest_force_left_ev_angstrom": 0.042, "structure_from_learned_potential": {"lattice_angstrom": [[11.928, 0.0, 0.0], [0.0, 11.928, 0.0], [0.0, 0.0, 11.928]], "sites_fractional": [["O", 0.1879, 0.2312, 0.2066], ["O", 0.3189, 0.7896, 0.5197], ["O", 0.7539, 0.0709, 0.1327], ["Hf", 0.1812, 0.2771, 0.0404], ["O", 0.6787, 0.1592, 0.6837], ["O", 0.4471, 0.2285, 0.2331], ["Hf", 0.6378, 0.9567, 0.0981], ["Hf", 0.2876, 0.5909, 0.2275], ["Ca", 0.1509, 0.0477, 0.2316], ["O", 0.0505, 0.175, 0.0127], ["Ca", 0.5362, 0.6853, 0.0467], ["O", 0.6808, 0.906, 0.9266], ["O", 0.2827, 0.2697, 0.4239], ["Hf", 0.6359, 0.4858, 0.9034], ["Hf", 0.3179, 0.3291, 0.271], ["O", 0.9912, 0.5752, 0.6245], ["Ca", 0.0864, 0.8824, 0.6779], ["Hf", 0.2822, 0.0998, 0.7655], ["O", 0.6109, 0.3114, 0.8979], ["O", 0.4084, 0.5748, 0.1102], ["Ca", 0.2375, 0.0927, 0.4883], ["Ca", 0.6916, 0.8402, 0.3388], ["Ca", 0.0616, 0.2932, 0.35], ["Hf", 0.6245, 0.8057, 0.8041], ["O", 0.3407, 0.3413, 0.0714], ["O", 0.6894, 0.3254, 0.2314], ["Ca", 0.2976, 0.5127, 0.9716], ["O", 0.8225, 0.1095, 0.8986], ["O", 0.8855, 0.5006, 0.1027], ["O", 0.1567, 0.656, 0.3454], ["Ca", 0.3876, 0.1434, 0.0699], ["O", 0.4624, 0.7532, 0.7302], ["O", 0.119, 0.3976, 0.5465], ["O", 0.0894, 0.8808, 0.481], ["Hf", 0.291, 0.3674, 0.5717], ["O", 0.4429, 0.8268, 0.9667], ["Ca", 0.9401, 0.4217, 0.9406], ["O", 0.449, 0.1342, 0.7693], ["O", 0.7837, 0.4717, 0.8266], ["Ca", 0.7254, 0.1293, 0.3213], ["O", 0.5925, 0.9846, 0.2577], ["O", 0.1168, 0.4194, 0.0125], ["O", 0.9782, 0.721, 0.0545], ["Hf", 0.3357, 0.8076, 0.8458], ["Ca", 0.8687, 0.9233, 0.8673], ["Ca", 0.1231, 0.0092, 0.9603], ["Ca", 0.5297, 0.433, 0.1817], ["O", 0.1963, 0.6392, 0.084], ["O", 0.4009, 0.4797, 0.3092], ["O", 0.2685, 0.1926, 0.9078], ["Hf", 0.0945, 0.6998, 0.9313], ["O", 0.7946, 0.9796, 0.4315], ["Ca", 0.3776, 0.5755, 0.7163], ["Ca", 0.0318, 0.1681, 0.6648], ["O", 0.9733, 0.9883, 0.2805], ["O", 0.9351, 0.9978, 0.624], ["O", 0.9213, 0.2204, 0.2215], ["Hf", 0.2179, 0.8149, 0.3801], ["O", 0.1996, 0.839, 0.9431], ["O", 0.4479, 0.3115, 0.626], ["O", 0.9793, 0.3308, 0.7559], ["O", 0.2801, 0.9759, 0.3488], ["Ca", 0.8747, 0.6431, 0.7551], ["Ca", 0.7931, 0.6619, 0.1027], ["O", 0.9461, 0.4396, 0.3188], ["O", 0.7686, 0.809, 0.7279], ["O", 0.2577, 0.6593, 0.8387], ["O", 0.2318, 0.1977, 0.6454], ["O", 0.1901, 0.4496, 0.2524], ["Hf", 0.8452, 0.368, 0.1987], ["O", 0.2465, 0.4267, 0.7348], ["Ca", 0.7837, 0.2744, 0.7995], ["Hf", 0.8938, 0.1345, 0.0545], ["O", 0.3092, 0.928, 0.7296], ["O", 0.4708, 0.4972, 0.859], ["Hf", 0.5299, 0.1676, 0.6047], ["O", 0.003, 0.7905, 0.8217], ["O", 0.649, 0.661, 0.8835], ["O", 0.3522, 0.739, 0.2855], ["Hf", 0.448, 0.8779, 0.5953], ["Ca", 0.0445, 0.5468, 0.4491], ["O", 0.5755, 0.9409, 0.7016], ["O", 0.4181, 0.0407, 0.5479], ["Ca", 0.4273, 0.3157, 0.8268], ["O", 0.8271, 0.2924, 0.0334], ["Ca", 0.4332, 0.6517, 0.4406], ["O", 0.8604, 0.7646, 0.2548], ["O", 0.0489, 0.1352, 0.4634], ["O", 0.9522, 0.9621, 0.0431], ["O", 0.259, 0.0195, 0.0872], ["O", 0.1354, 0.8468, 0.2208], ["Ca", 0.2954, 0.8408, 0.1141], ["Ca", 0.0452, 0.5538, 0.1746], ["Hf", 0.9745, 0.8531, 0.177], ["Ca", 0.6486, 0.2332, 0.0668], ["O", 0.5522, 0.8082, 0.486], ["Ca", 0.6122, 0.0755, 0.8449], ["O", 0.5479, 0.0762, 0.0227], ["Hf", 0.0755, 0.4572, 0.7077], ["O", 0.5929, 0.1566, 0.454], ["O", 0.6528, 0.7925, 0.144], ["O", 0.0363, 0.561, 0.8479], ["Hf", 0.9637, 0.9918, 0.4498], ["Ca", 0.7442, 0.978, 0.6114], ["O", 0.6456, 0.5203, 0.0642], ["Ca", 0.4594, 0.0706, 0.35], ["O", 0.3515, 0.5176, 0.5435], ["O", 0.1199, 0.0418, 0.7756]]}, "structure_after_r2scan": {"lattice_angstrom": [[11.822, -0.236, -0.21], [-0.236, 11.937, -0.053], [-0.21, -0.053, 12.063]], "sites_fractional": [["O", 0.1851, 0.2416, 0.2213], ["O", 0.3007, 0.7896, 0.5262], ["O", 0.7356, 0.0445, 0.1427], ["Hf", 0.2101, 0.24, 0.0501], ["O", 0.679, 0.1697, 0.6822], ["O", 0.4032, 0.1882, 0.3187], ["Hf", 0.6072, 0.9405, 0.0708], ["Hf", 0.3018, 0.5854, 0.2043], ["Ca", 0.1525, 0.0565, 0.2354], ["O", 0.058, 0.152, 0.0506], ["Ca", 0.5374, 0.674, 0.01], ["O", 0.6738, 0.9003, 0.908], ["O", 0.2561, 0.3146, 0.4321], ["Hf", 0.6508, 0.4838, 0.8901], ["Hf", 0.3241, 0.3322, 0.2845], ["O", 0.9797, 0.5725, 0.6472], ["Ca", 0.0421, 0.888, 0.6643], ["Hf", 0.2799, 0.1, 0.7543], ["O", 0.6219, 0.3141, 0.8863], ["O", 0.4085, 0.5658, 0.084], ["Ca", 0.2647, 0.1268, 0.4595], ["Ca", 0.7084, 0.8389, 0.2996], ["Ca", 0.0677, 0.3068, 0.3545], ["Hf", 0.6413, 0.8061, 0.7768], ["O", 0.3729, 0.308, 0.1114], ["O", 0.6763, 0.316, 0.2089], ["Ca", 0.2745, 0.507, 0.9476], ["O", 0.8053, 0.1132, 0.9232], ["O", 0.8951, 0.4963, 0.1138], ["O", 0.1138, 0.6636, 0.3672], ["Ca", 0.4299, 0.1264, 0.1411], ["O", 0.4638, 0.7631, 0.7431], ["O", 0.106, 0.4004, 0.5653], ["O", 0.063, 0.8823, 0.4672], ["Hf", 0.2867, 0.3796, 0.5833], ["O", 0.4543, 0.8418, 0.9922], ["Ca", 0.9665, 0.411, 0.9634], ["O", 0.4522, 0.1402, 0.7556], ["O", 0.8081, 0.4667, 0.8404], ["Ca", 0.716, 0.1397, 0.3148], ["O", 0.5126, 0.9602, 0.2047], ["O", 0.1505, 0.3758, 0.9947], ["O", 0.9764, 0.721, 0.0502], ["Hf", 0.3428, 0.8221, 0.8673], ["Ca", 0.8628, 0.9401, 0.8689], ["Ca", 0.1227, 0.0082, 0.9508], ["Ca", 0.5291, 0.4336, 0.1546], ["O", 0.1882, 0.6296, 0.08], ["O", 0.4199, 0.4859, 0.2953], ["O", 0.2716, 0.1839, 0.8957], ["Hf", 0.1026, 0.708, 0.9414], ["O", 0.7894, 0.9809, 0.3989], ["Ca", 0.3794, 0.5892, 0.7251], ["Ca", 0.0426, 0.1818, 0.6397], ["O", 0.965, 0.0037, 0.247], ["O", 0.9251, 0.0268, 0.5901], ["O", 0.8952, 0.2132, 0.2552], ["Hf", 0.1968, 0.8102, 0.3864], ["O", 0.214, 0.8492, 0.9665], ["O", 0.4483, 0.316, 0.6151], ["O", 0.9845, 0.3208, 0.7617], ["O", 0.2757, 0.9657, 0.3492], ["Ca", 0.877, 0.6454, 0.7765], ["Ca", 0.798, 0.6531, 0.0928], ["O", 0.9374, 0.4409, 0.3311], ["O", 0.7899, 0.8223, 0.7137], ["O", 0.267, 0.6735, 0.8508], ["O", 0.2364, 0.2041, 0.6363], ["O", 0.1972, 0.4619, 0.2504], ["Hf", 0.8407, 0.3654, 0.2051], ["O", 0.248, 0.438, 0.7465], ["Ca", 0.7987, 0.2709, 0.7995], ["Hf", 0.8998, 0.1141, 0.0974], ["O", 0.318, 0.9314, 0.7459], ["O", 0.48, 0.499, 0.8558], ["Hf", 0.5276, 0.172, 0.6028], ["O", 0.0113, 0.7994, 0.8302], ["O", 0.671, 0.6571, 0.8512], ["O", 0.3309, 0.7303, 0.2885], ["Hf", 0.4312, 0.881, 0.6079], ["Ca", 0.0185, 0.5476, 0.4727], ["O", 0.5833, 0.943, 0.6886], ["O", 0.4053, 0.0407, 0.5579], ["Ca", 0.4335, 0.3129, 0.8263], ["O", 0.8586, 0.28, 0.0579], ["Ca", 0.4201, 0.6585, 0.4414], ["O", 0.8643, 0.7583, 0.2468], ["O", 0.069, 0.1354, 0.4383], ["O", 0.9476, 0.9541, 0.0337], ["O", 0.2629, 0.0547, 0.0911], ["O", 0.1327, 0.8483, 0.2167], ["Ca", 0.3157, 0.8725, 0.1433], ["Ca", 0.0421, 0.5777, 0.2083], ["Hf", 0.9746, 0.8513, 0.166], ["Ca", 0.6763, 0.2181, 0.0354], ["O", 0.5257, 0.8307, 0.4824], ["Ca", 0.6107, 0.0738, 0.833], ["O", 0.5448, 0.0821, 0.0045], ["Hf", 0.0716, 0.4568, 0.7222], ["O", 0.6053, 0.1171, 0.466], ["O", 0.6561, 0.7838, 0.1222], ["O", 0.0554, 0.5589, 0.8667], ["Hf", 0.9603, 0.0045, 0.4265], ["Ca", 0.7297, 0.0021, 0.5757], ["O", 0.6534, 0.5243, 0.0472], ["Ca", 0.4665, 0.0001, 0.378], ["O", 0.3542, 0.5288, 0.5541], ["O", 0.1138, 0.0412, 0.7598]]}, "run_times": ["r²SCAN and HSE06 on the channel in our DFT code, 2 runs (3 to 12 atoms): 17 to 235 s each on 16 vCPUs (AMD EPYC, Intel Xeon).", "melt, quench and vibrations of the glass with PET-MAD, 6 runs (108 atoms): 1,564 to 2,542 s each on 4 vCPUs (AMD EPYC).", "r²SCAN relaxation of the glass in our DFT code, 6 runs (108 atoms): 190 to 633 s each on 16 vCPUs (AMD EPYC, Intel Xeon).", "levels of the glass in our DFT code, once with HSE06 and twice with dielectric-dependent PBE0, 6 runs (108 atoms): 453 to 905 s each on 16 vCPUs (AMD EPYC, Intel Xeon).", "melt and quench of the film with PET-MAD, 16 runs (156 atoms): 2,237 to 2,769 s each on 4 vCPUs (AMD EPYC).", "relaxation of the sheet on the film with PET-MAD and D3, 16 runs (192 atoms): 594 to 1,136 s each on 4 vCPUs (AMD EPYC).", "r²SCAN+rVV10 relaxation of the stack in our DFT code, 16 runs (192 atoms): 153 to 518 s each on 16 vCPUs (AMD EPYC, Intel Xeon)."]}